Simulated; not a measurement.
{"formula": "Ca2GaAl", "space_group": "Cmcm", "property": "optical response and colour of a metal", "method": {"name": "r²SCAN", "program": "dft", "known_error": "In our tests on 21 metals, its reflectance near 633 nm missed the measured one by 4 percentage points in the median, but by 19 to 28 in copper, TiN and AuAl₂, and in an earlier test by 38 in VN."}, "notes": ["The spectrum is that of independent particles, without local fields or spin–orbit coupling. The free electrons' damping isn't calculated, but taken as 0.1 eV. The transitions between bands are smeared by 0.1 eV, and their lifetimes, which would smooth peaks and dips, are left out.", "A reflectance is a flat surface's at normal incidence, and the colour is that of its mirror reflection in daylight. They and ε are means over polarisations. The film is free-standing and has that mean ε, and the sunlight is AM1.5G. The sphere is far smaller than the wavelength, and a value for a range is a mean over photon energy.", "The lowest plasmon is taken as the first energy at which ε₁ rises through zero with an ε₂ under 2, or under 5 if that zero is sharp. The strongest peak of energy loss can lie far higher. Over 8 eV ε₁ often grazes zero, so the plasmon can be many eV wide, and another zero could have counted. Its energy hasn't been tested against measurement."], "structure": {"cell": {"a": 9.277, "b": 7.647, "c": 5.544}, "sites": [["Ca", "8g", 0.1806, 0.3502, 0.25], ["Ga", "4c", 0, 0.6994, 0.25], ["Al", "4a", 0, 0, 0]], "relaxed_in": "r²SCAN", "starting_structure": "a calculated one from the Alexandria database"}, "values": {"unscreened_plasma_energy_of_free_electrons_eV": 4.01, "least_unscreened_plasma_energy_over_polarisations_eV": 3.13, "polarisation_of_plasmon_and_onset": "along b", "lowest_plasmon_eV": 12.22, "interband_onset_eV": null, "reflectance_percent": {"450 nm": 54, "550 nm": 57, "633 nm": 60, "650 nm": 61}, "permittivity_at_633_nm": {"ε1": -6.7, "ε2": 14}, "interband_ε2": {"0.5 eV": 40, "0.75 eV": 22, "1 eV": 14, "1.25 eV": 27, "1.5 eV": 29, "2 eV": 13, "3 eV": 8.2, "5 eV": 6.3}, "plasmonic_quality_−ε1/ε2_at_633_nm": 0.48, "colour_CIELAB": {"L*": 80, "a*": 0, "b*": 4, "C*": 4}, "sunlight_absorbed_by_an_opaque_piece_percent": 41, "daylight_through_a_10_nm_film_percent": 32, "width_of_hyperbolic_range_eV": 0.0, "absorption_of_a_small_sphere_in_water_um2_per_um3": {"400 to 700 nm": 22, "700 to 1350 nm": 5.0}, "mean_interband_ε2_from_800_to_2500_nm": 25}, "ground_state": {"method": "r²SCAN", "program": "dft", "energy_above_hull_meV_per_atom": 19, "magnetic_order": "none"}, "notes_on_the_results": {"notes": ["The free electrons' plasma energy is 4.01 eV (3.1 along a, 4.5 along b and 4.3 along c). The plasmon is given for light polarised along b, where the crystal conducts best. That polarisation's ε₁ first rises through zero at 1.07 eV, but with an ε₂ of 22 that is too damped to count as a plasmon. The lowest zero that is sharp, or has little loss, is the plasmon at 12.22 eV.", "Up to 8 eV, the mean ε₂ of the transitions between bands has a local peak of 30 at 1.4 eV. For light polarised along b, the ε₂ of the transitions between bands is already over 1 at 0.3 eV, the lowest energy that is looked at, so no onset is given. A clear window, in which it stays under 1 just above the plasmon, is looked for only where the plasmon lies under 5 eV.", "At 633 nm, by axis, ε is 4.9 + 13i along a, −11 + 12i along b and −14 + 17i along c. Depending on the polarisation, it reflects 41% along a, 68% along b and 70% along c, a contrast of 29 points.", "The absorption of a small sphere of it in water has no strong, clear peak between 0.5 and 5 eV, but rises to 88 μm² per μm³ by 5 eV. The sphere's plasmon needs ε₁ near −3.5 and a small ε₂.", "From 1.26 eV to 2.61 eV, ε₁ is negative for one polarisation and positive for another, and that is the widest of several such stretches. But to count as hyperbolic it has to be larger in size than ε₂ in both, and no such range is 0.05 eV wide. Within that stretch it comes nearest at 2.08 eV, where ε is 6.6 + 13i along a, −8.2 + 10i along b and −13 + 16i along c."]}, "run_times": {"this_property": ["r²SCAN single point with independent-particle optics (8 atoms, 288 k-points, 75 empty bands, k·p interpolation between the k-points): 25 min on 4 vCPUs (AMD EPYC)."]}}